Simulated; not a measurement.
{"formula": "VF5", "space_group": "Pnma", "property": "surface energy and band edges", "of": {"face": "(1 0 1)", "termination": "3 F, with V (out of VF) at 0.86 Å, 2 F at 1.63 Å, 2 F at 1.93 Å, F (out of VF) at 2.21 Å, VF2 at 2.80 Å and F at 3.25 Å beneath it as cut"}, "method": {"name": "r²SCAN+rVV10 on a slab, with HSE06 for the band edges that are marked so", "program": "dft", "known_error": "In our tests on ten faces, ionisation energies were on average 0.4 eV off in HSE06 and 0.8 in r²SCAN, and up to 1.1 and 1.7 too low (MgO), and seven faces' affinities 0.3 and 0.4 eV off on average, and up to 0.9 and 1.2; the surface energy is untested."}, "notes": ["Layers, chains or molecules can stay where the learned potential left them, with forces under the limit, so the outer atoms' moves are unsure.", "The cut isn't flat, but goes round some atoms.", "The cut breaks no bond between nearest neighbours.", "The slab is bare and stoichiometric. A learned potential (PET-OMat) chose its cut and starting positions, from which r²SCAN+rVV10 relaxed it, with its middle held. A reconstruction may have been missed.", "The remaining notes are on the crystal's structure and ground state.", "The gap of a halide in r²SCAN+rVV10 is typically 25 to 35% too narrow, by our tests."], "structure": {"cell": {"a": 7.327, "b": 5.378, "c": 15.786}, "sites": [["V", "4c", 0.045, 0.25, 0.1419], ["V", "4c", 0.1016, 0.25, 0.6206], ["F", "4c", 0.0152, 0.25, 0.7223], ["F", "4c", 0.0244, 0.25, 0.2509], ["F", "4c", 0.1507, 0.25, 0.0439], ["F", "4c", 0.2578, 0.25, 0.538], ["F", "8d", 0.0307, 0.5141, 0.4167], ["F", "8d", 0.1035, 0.5144, 0.8777], ["F", "8d", 0.233, 0.5007, 0.1686]], "relaxed_in": "r²SCAN+rVV10", "starting_structure": "a measured one from the Crystallography Open Database", "slab": {"atoms": 144, "thickness_A": 19.9, "surface_cell": {"a": 5.38, "b": 17.4, "gamma": 90.0}}}, "values": {"surface_energy_J_per_m2": 0.13, "ionisation_energy_eV": 10.48, "electron_affinity_eV": 7.21, "ionisation_energy_hse06_eV": 11.65, "electron_affinity_hse06_eV": 6.87, "gap_at_face_eV": 3.27, "tensile_surface_stress_averaged_over_directions_N_per_m": 0.0, "outer_atoms_move_out_from_slab_middle_A": {"F": {"least": -0.34, "greatest": 0.2}}}, "ground_state": {"method": "r²SCAN+rVV10", "program": "dft", "energy_above_hull_meV_per_atom": 0, "magnetic_order": "none"}, "notes_on_the_results": {"notes": ["The remaining notes are on the crystal's structure and ground state.", "Its volume ends 9% smaller than in the measured structure from which it began. The calculation leaves out thermal and zero-point expansion."]}, "run_times": {"this_property": ["The learned potential PET-OMat, first guess at the structure, which DFT may not use (48 atoms): 15 s on 4 vCPUs (AMD EPYC).", "The learned potential PET-OMat, screening and relaxations of candidate slabs, 4 runs: from 6.2 min (at most 128 atoms, 1 face) to 20 min (at most 200 atoms, 9 faces) on 16 vCPUs (AMD EPYC), summing to 41 min.", "r²SCAN+rVV10 relaxation in a fixed cell, 8 runs (cell with vacuum): from 19 s (48 atoms, 9 k-points, 7 steps) to 1.8 min (144 atoms, 6 k-points, 10 steps) on 16 vCPUs (AMD EPYC), summing to 7.7 min.", "r²SCAN+rVV10 single point, 14 runs: from 9 s (48 atoms, 6 k-points, cell with vacuum) to 89 s (144 atoms, 8 k-points, cell with vacuum) on 16 vCPUs, summing to 6.8 min.", "r²SCAN+rVV10 single point (48 atoms, 6 k-points, cell with vacuum): 33 s on 4 vCPUs (AMD EPYC).", "r²SCAN+rVV10 single point with band energies, 5 runs: from 12 s (48 atoms, 18 k-points, bands at 1 k-point) to 2.8 min (144 atoms, 8 k-points, bands at 18 k-points, cell with vacuum) on 16 vCPUs (AMD EPYC), summing to 7.8 min.", "r²SCAN+rVV10 single point with band energies (48 atoms, 8 k-points, bands at 1 k-point): 21 s on 4 vCPUs (AMD EPYC).", "HSE06 single point with band energies (48 atoms, 8 k-points, bands at 1 k-point): 29 s on 16 vCPUs (AMD EPYC).", "HSE06 single point, 4 runs (cell with vacuum): from 52 s (48 atoms, 6 k-points) to 1.9 min (96 atoms, 3 k-points) on 16 vCPUs, summing to 5.5 min.", "Together these used 19 vCPU-hours.", "These runs were for 4 cuts of its faces together."]}}